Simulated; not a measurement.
{"formula": "Ti2Cr3Si", "space_group": "P6_3/mmc", "property": "optical response and colour of a metal", "method": {"name": "r²SCAN", "program": "dft", "known_error": "In our tests on 21 metals, its reflectance near 633 nm missed the measured one by 4 percentage points in the median, but by 19 to 28 in copper, TiN and AuAl₂, and in an earlier test by 38 in VN."}, "notes": ["The spectrum is that of independent particles, without local fields or spin–orbit coupling. The free electrons' damping isn't calculated, but taken as 0.1 eV. The transitions between bands are smeared by 0.1 eV, and their lifetimes, which would smooth peaks and dips, are left out.", "A reflectance is a flat surface's at normal incidence, and the colour is that of its mirror reflection in daylight. They and ε are means over polarisations. The film is free-standing and has that mean ε, and the sunlight is AM1.5G. The sphere is far smaller than the wavelength, and a value for a range is a mean over photon energy.", "The lowest plasmon is taken as the first energy at which ε₁ rises through zero with an ε₂ under 2, or under 5 if that zero is sharp. The strongest peak of energy loss can lie far higher. Over 8 eV ε₁ often grazes zero, so the plasmon can be many eV wide, and another zero could have counted. Its energy hasn't been tested against measurement.", "The remaining notes are on the crystal's structure and ground state.", "r²SCAN puts the magnetic metals Cr, Fe and Co too low in energy beside many of their compounds, so one that has been made can seem unstable, most of all where that element is among its competing phases."], "values": {"unscreened_plasma_energy_of_free_electrons_eV": 3.71, "least_unscreened_plasma_energy_over_polarisations_eV": 3.64, "polarisation_of_plasmon_and_onset": "none, as they are those of the mean ε", "lowest_plasmon_eV": 20.17, "interband_onset_eV": null, "reflectance_percent": {"450 nm": 57, "550 nm": 63, "633 nm": 62, "650 nm": 62}, "permittivity_at_633_nm": {"ε1": -1.1, "ε2": 33}, "interband_ε2": {"0.5 eV": 80, "0.75 eV": 49, "1 eV": 43, "1.25 eV": 46, "1.5 eV": 37, "2 eV": 32, "3 eV": 21, "5 eV": 9.2}, "plasmonic_quality_−ε1/ε2_at_633_nm": 0.03, "colour_CIELAB": {"L*": 83, "a*": -2, "b*": 4, "C*": 5}, "sunlight_absorbed_by_an_opaque_piece_percent": 37, "daylight_through_a_10_nm_film_percent": 14, "width_of_hyperbolic_range_eV": 0.0, "absorption_of_a_small_sphere_in_water_um2_per_um3": {"400 to 700 nm": 11, "700 to 1350 nm": 3.4}, "mean_interband_ε2_from_800_to_2500_nm": 49}, "structure": {"cell": {"a": 4.772, "c": 8.036}, "sites": [["Ti", "4f", "1/3", "2/3", 0.0626], ["Cr", "6h", 0.827, 0.654, 0.25], ["Si", "2a", 0, 0, 0]], "relaxed_in": "r²SCAN", "starting_structure": "a calculated one from the Materials Project"}, "ground_state": {"method": "r²SCAN", "program": "dft", "energy_above_hull_meV_per_atom": 140, "magnetic_order": "none"}, "notes_on_the_results": {"notes": ["The free electrons' plasma energy is 3.71 eV (3.7 across c and 3.6 along c). The mean ε₁ first rises through zero at 0.78 eV, but with an ε₂ of 51 that is too damped to count as a plasmon. The lowest zero that is sharp, or has little loss, is the plasmon at 20.17 eV.", "The mean ε₂ of the transitions between bands is already over 1 at 0.3 eV, the lowest energy that is looked at, so no onset is given. A clear window, in which it stays under 1 just above the plasmon, is looked for only where the plasmon lies under 5 eV.", "The absorption of a small sphere of it in water has no strong, clear peak between 0.5 and 5 eV, but rises to 58 μm² per μm³ by 5 eV. The sphere's plasmon needs ε₁ near −3.5 and a small ε₂.", "From 1.23 eV to 1.88 eV, ε₁ is negative for one polarisation and positive for another, and that is the widest of several such stretches. But to count as hyperbolic it has to be larger in size than ε₂ in both, and no such range is 0.05 eV wide. Within that stretch it comes nearest at 1.32 eV, where ε is 6.4 + 41i across c and −7.4 + 47i along c."]}, "run_times": {"this_property": ["r²SCAN single point with independent-particle optics (12 atoms, 486 k-points, 100 empty bands, k·p interpolation between the k-points): 90 s on one H100 GPU."]}}